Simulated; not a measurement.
{"formula": "CdZn3Te4", "space_group": "P-43m", "property": "Bader charges", "method": {"name": "r²SCAN+rVV10, with Bader's analysis of the density", "program": "our DFT code", "known_error": "In our tests on over 100 crystals, our DFT code's and VASP's mean charges of an element differed by 0.01 e in the median, and by about 0.3 e at most, in perchlorates, where our DFT code's match a calculation with all the electrons."}, "notes": ["A Bader charge is not an oxidation state: in a salt it's usually smaller, and in an alloy it also counts how the atoms share the space.", "Our own script averages the atoms' charges, and gives any maximum of the density on a bond between two like atoms of a non-metal or metalloid to those atoms.", "The values leave out spin–orbit coupling.", "The remaining notes are on the crystal's structure and ground state.", "The gap in r²SCAN+rVV10 is typically 20 to 30% too narrow, by our tests.", "With spin–orbit coupling a gap in r²SCAN+rVV10 is usually too narrow, so it needn't be nearer the real one than the gap without."], "values": {"mean_charges_e": {"Cd": 0.57, "Zn": 0.61, "Te": -0.6}, "mean_basin_volumes_Å3": {"Cd": 23.7, "Zn": 17.1, "Te": 40.6}}, "structure": {"cell": {"a": 6.192}, "sites": [["Cd", "1a", 0, 0, 0], ["Zn", "3c", 0, 0.5, 0.5], ["Te", "4e", 0.2598, 0.2598, 0.2598]], "relaxed_in": "r²SCAN+rVV10", "starting_structure": "an ordered model of a disordered alloy, made by putting other elements into a structure from the Materials Project or the Crystallography Open Database and relaxing it with the learned potential PET-OMat"}, "ground_state": {"method": "r²SCAN+rVV10", "program": "our DFT code", "energy_above_hull_meV_per_atom": 11, "magnetic_order": "none"}, "run_times": {"this_property": ["Our DFT code, r²SCAN+rVV10 single point with Bader charges (8 atoms, 256 k-points): 10 s on 4 vCPUs (AMD EPYC)."]}}